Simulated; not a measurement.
{"formula": "SrRuPdGe2", "space_group": "I-4m2", "property": "Mössbauer parameters", "of": {"nucleus": "99Ru"}, "method": {"name": "r²SCAN", "program": "dft", "known_error": "In our tests its isomer shifts missed 11 measured ones by 0.06 mm/s on average, of a range of 1.9."}, "notes": ["The parameters are for atoms at rest. Velocities are for the γ ray of 89.4 keV. The coupling is eQVzz, for the excited level's tabulated quadrupole moment Q of +231 mb (Stone, IAEA, INDC(NDS)-0833, 2021).", "The isomer shift is against Ru metal, from the density at the nucleus by a straight line that is fitted to the measured shifts of 11 sites. Four of those are complex ions, which we calculated in salts of our own choice. We haven't compared this nucleus's calculated couplings with measured ones."], "values": {"sites": {"Ru": {"isomer_shift_mm_per_s": -0.53, "quadrupole_coupling_mm_per_s": -0.24, "Vzz_1e21_V_per_m2": -3.12, "asymmetry": 0, "Vzz_axis": "along c"}}}, "structure": {"cell": {"a": 4.205, "c": 10.963}, "sites": [["Sr", "2a", 0, 0, 0], ["Ru", "2c", 0, 0.5, 0.25], ["Pd", "2d", 0, 0.5, 0.75], ["Ge", "4e", 0, 0, 0.3684]], "relaxed_in": "r²SCAN", "starting_structure": "a calculated one from the Alexandria database"}, "ground_state": {"method": "r²SCAN", "program": "dft", "energy_above_hull_meV_per_atom": 0, "magnetic_order": "none"}, "notes_on_the_results": {"notes": ["By Löwdin's projections, Ru's d orbitals hold 7.49 electrons, and dxy + dx²−y² − (dxz + dyz)/2 − dz² is −0.17, with z along the axis of Vzz. These counts move charge from anions to cations, so they compare only between sites with like neighbours, and to about 0.03 electron. A positive imbalance makes Vzz more positive, but uneven p orbitals, which aren't counted, often outweigh it."]}, "run_times": {"this_property": ["r²SCAN single point with electric field gradients, 2 runs (5 atoms): 24 s (1,944 k-points) and 42 s (4,000 k-points) on 4 vCPUs (AMD EPYC).", "r²SCAN single point (5 atoms, 864 k-points): 19 s on 4 vCPUs (AMD EPYC).", "Together these used 5.7 vCPU-minutes."]}}